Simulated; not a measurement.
{"formula": "BaPd2Ge2", "space_group": "I4/mmm", "property": "orbital make-up of the electronic states", "method": {"name": "r²SCAN, with Löwdin's projections of the states", "program": "our DFT code", "known_error": "In our tests on 61 crystals, our DFT code and VASP agreed within 0.05 eV on a centre and 1 point on a share nine times in ten, but another choice of orbitals often changes a share by 10 to 60% of itself, and typically moves a centre by 0.1 eV, or by 0.3 for an early metal's d and 0.7 for a metal's p."}, "notes": ["Our DFT code projects the states on free atoms' orbitals, made orthogonal by Löwdin's method, and our own script averages over energy, so counts and shares are approximate.", "A shell's centre is the mean energy of the middle 80% of its filled states, over all its element's atoms, and its marks are the means around their 10% and 90% points. Its count includes its share of the bonds, so a formally empty shell has one too.", "Energies are from the Fermi level, and states are counted down to −12 eV, or −17 for Ba 5p, Ge 4s and Ge 4p. A shell may have gaps between its marks, so its centre is a mean and needn't be a level. Weight in a distant band can pull a mark far out, and the centre too.", "Densities of states are of both spins, and are converged to about 5%, except beside narrow peaks and in dips. Those at the Fermi level are averaged over about 0.1 eV, so beside a steep edge they take in its tail.", "The rest of the states lies in shells that aren't named, such as most elements' outer s, or in no orbital, as between the atoms. Most metals' empty p shells aren't projected on, so their neighbours' counts and shares take in part of that weight.", "The empty d shell of Ba is projected on for the shares, and not for the counts.", "The d shell of Ba is wide enough to take in part of the neighbours' states, so its weight at the Fermi level can be too high.", "These states are calculated without spin–orbit coupling, which would split Ba 5p."], "caution": "The crystal's structure or ground state is in some doubt; see the notes after the results.", "structure": {"cell": {"a": 4.447, "c": 11.267}, "sites": [["Ba", "2a", 0, 0, 0], ["Pd", "4d", 0, 0.5, 0.25], ["Ge", "4e", 0, 0, 0.3527]], "relaxed_in": "r²SCAN", "starting_structure": "a calculated one from the Open Quantum Materials Database"}, "values": {"filled_shells": {"Ba 5p": {"electrons_per_atom": 6.0, "centre_eV": -13.66, "lower_mark_eV": -13.9, "upper_mark_eV": -13.0}, "Pd 4d": {"electrons_per_atom": 9.3, "centre_eV": -3.54, "lower_mark_eV": -4.9, "upper_mark_eV": -2.0}, "Ge 4s": {"electrons_per_atom": 1.6, "centre_eV": -8.61, "lower_mark_eV": -9.8, "upper_mark_eV": -2.7}, "Ge 4p": {"electrons_per_atom": 3.0, "centre_eV": -2.86, "lower_mark_eV": -5.3, "upper_mark_eV": -0.4}}, "states_at_the_fermi_level_per_eV_per_atom": 0.55, "mean_states_per_eV_per_atom_in_ranges_from_the_fermi_level": {"−1.5 to 0 eV": 0.51, "−0.3 to 0 eV": 0.52, "0 to 0.3 eV": 0.59, "0 to 1.5 eV": 0.47}, "shares_at_the_fermi_level_percent": {"Ge 4p": 45, "Pd 4d": 25, "Ba 5d": 18, "Ge 4s": 4, "the rest": 8}, "states_at_the_fermi_level_per_eV_per_atom_of_its_element": {"Ba 5d": 0.51, "Pd 4d": 0.34, "Ge 4s": 0.055, "Ge 4p": 0.61}}, "ground_state": {"method": "r²SCAN", "program": "our DFT code", "energy_above_hull_meV_per_atom": 29, "magnetic_order": "none"}, "notes_on_the_results": {"notes": ["Within 1.5 eV of the Fermi level the density of states, per eV and atom and averaged over about 0.1 eV, is highest (0.68) at −0.90 eV. Within 1.5 eV of the Fermi level it is lowest (0.37) at +0.95 eV.", "The remaining notes are on the crystal's structure and ground state.", "The crystal lies 29 meV per atom above another structure of this formula, one from Alexandria in space group Cmcm."]}, "run_times": {"this_property": ["Our DFT code, r²SCAN single point with density of states, 2 runs (5 atoms, 9×9×9 k-mesh, 16×16×16 k-mesh for the density of states): 23 s each on 4 vCPUs (AMD EPYC).", "Of these, the runs added for the analysis of the shells (methods run: r²SCAN) used 92 vCPU-seconds.", "Of these, the runs added for the analysis of the Fermi level (methods run: r²SCAN) used 92 vCPU-seconds.", "A calculation may also rest on runs that weren't added for it."]}}